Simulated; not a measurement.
{"formula": "VAlAsO", "space_group": "P4/nmm", "property": "magnetic ground state among collinear orders", "method": {"name": "r²SCAN", "program": "dft", "known_error": "On metals of V to Ni other than oxides and halides in our tests, it told rightly whether a magnet has a net moment or is an antiferromagnet in 82 of 96, made strong magnets' net moments 14% too large on average, and gave moments to 13 of 22 that have no magnetic order. Its competing phases and elements may have used one too. Put on one zero, their energies agreed within 0.13 meV per atom in nine of ten, but about one magnetic run in fifty ended in another state."}, "notes": ["The moments are spins alone, and a site's is that within a sphere whose radius is about 0.4 of its atom's shortest bond.", "Plain r²SCAN's moments in the antiferromagnetic metals that we tested were about right where the measured ones are large, but 1 to 2 μB too high where those are about 2 μB or less. Plain r²SCAN also gives moments, small or large, to many metals that have no magnetic order."], "caution": "Some of these results are doubtful; see the notes after them.", "values": {"magnetic_order": "antiferromagnetic", "kind_of_order_is_decided_in_this_method": true, "net_moment_μB_per_formula_unit": 0.0, "site_moments_μB": {"V": [0.83, -0.83]}, "list_of_orders": [{"order": "the ground state's order (spins opposed in all of the V–V pairs at 2.51 Å and none at 8.55 Å)", "energy_meV_per_magnetic_atom": -23}, {"order": "spins opposed in all of the V–V pairs at 2.51 Å and all at 8.55 Å", "energy_meV_per_magnetic_atom": -23}, {"order": "spins opposed in all of the V–V pairs at 2.51 Å and half at 8.55 Å", "energy_meV_per_magnetic_atom": -23}, {"order": "spins opposed in half of the V–V pairs at 2.51 Å and all at 8.55 Å (0.6 μB on V)", "energy_meV_per_magnetic_atom": -7.6}, {"order": "parallel spins (0.2 μB on V)", "energy_meV_per_magnetic_atom": 0}]}, "structure": {"origin_choice": 2, "cell": {"a": 3.565, "c": 8.549}, "sites": [["V", "2a", 0.75, 0.25, 0], ["Al", "2c", 0.25, 0.25, 0.4089], ["As", "2c", 0.25, 0.25, 0.7952], ["O", "2b", 0.75, 0.25, 0.5]], "relaxed_in": "r²SCAN", "starting_structure": "a calculated one from the Open Quantum Materials Database"}, "ground_state": {"method": "r²SCAN", "program": "dft", "energy_above_hull_meV_per_atom": 578}, "notes_on_the_results": {"notes": ["By their coarse meshes of k-points, the list's energies can be several meV off.", "Spins are opposed in all of the V–V pairs at 2.52 Å and in none at 3.57 Å. The spins form alternating (100) layers, 1.8 Å apart.", "This is the lowest state found from 11 collinear starts. The list's distances and energies, per V, are from rougher runs with fewer k-points, on the structure relaxed from parallel spins. With the two compared states relaxed and with the full k-points, this state lies 23 meV per V below parallel spins. The list leaves out further states, from −3.7 up."]}}